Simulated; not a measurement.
{"series": "Capture at the (+2/+1) level of O_i in bixbyite In₂O₃, alone and with a neighbouring defect", "what_changes": "the neighbour", "about": "These values are gathered from the members' own records, and the series may have further members that aren't given here. A pair of members is compared in the methods that have both. The methods disagree on it if two put it in opposite orders, each by more than any stated margin, and it's otherwise too close to tell if one is within that margin. Signs are counted likewise. A percentage is null where the mean size is within the margin. Agreement between methods doesn't show that they're right.", "quantities": [{"quantity": "the level above the valence band, in eV", "methods_and_checks": ["DFT, in supercells of 120 to 224 sites, with the screened hybrid HSE06, r²SCAN with 1/ε∞ of exact exchange (DD-r²SCAN), the middle-range hybrid HISS and plain r²SCAN. Each has its own band edges and its own curves, along the line between the two charges' minima. A small v is a vacancy. HSE06's levels passed their lab check, missing 55 measured ones, mostly in Si, Ge and GaN, by 0.13 eV on average (10% of the gap), while HISS's and r²SCAN's failed it. HSE06's differences within a host missed by 0.14 eV, nearly their own mean size, its only three in oxides were about 0.4 eV too shallow, and no gate oxide or silicon nitride was checked."], "members": [{"member": "O_i", "note": "Its own record has further notes. It's outside the gap in r²SCAN.", "HSE06": 0.62, "DD-r²SCAN": 0.89, "HISS": 1.05, "r²SCAN": -0.3}, {"member": "Si_In–O_i", "note": "It lies on site 2 of In's 2 kinds (6 O at a mean 2.19 Å in the crystal). Its own record has further notes.", "HSE06": 0.72, "r²SCAN": 0.04}, {"member": "Ti_In–O_i", "note": "It lies on site 2 of In's 2 kinds (6 O at a mean 2.19 Å in the crystal). Its own record has further notes. It's outside the gap in r²SCAN.", "HSE06": 0.52, "DD-r²SCAN": 0.95, "HISS": 0.93}, {"member": "Zr_In–O_i", "note": "It lies on site 2 of In's 2 kinds (6 O at a mean 2.19 Å in the crystal). Its own record has further notes. It's outside the gap in r²SCAN.", "HSE06": 0.31, "HISS": 0.7, "r²SCAN": -0.31}, {"member": "Mo_In–O_i", "note": "It lies on site 2 of In's 2 kinds (6 O at a mean 2.19 Å in the crystal). +2 is never the stable charge. Its own record has further notes.", "HSE06": 0.86, "DD-r²SCAN": 1.3, "HISS": 1.21, "r²SCAN": 0.21}, {"member": "Sn_In–O_i", "note": "It lies on site 2 of In's 2 kinds (6 O at a mean 2.19 Å in the crystal). Its own record has further notes. It's outside the gap in r²SCAN.", "DD-r²SCAN": 0.85, "r²SCAN": -0.22}, {"member": "Hf_In–O_i", "note": "It lies on site 2 of In's 2 kinds (6 O at a mean 2.19 Å in the crystal). Its own record has further notes. It's outside the gap in r²SCAN.", "HSE06": 0.3, "DD-r²SCAN": 0.72, "HISS": 0.69, "r²SCAN": -0.32}, {"member": "W_In–O_i", "note": "It lies on site 2 of In's 2 kinds (6 O at a mean 2.19 Å in the crystal). +2 is never the stable charge. Its own record has further notes.", "HSE06": 0.91, "DD-r²SCAN": 1.36, "HISS": 1.28}]}, {"quantity": "the mean of the two charges' relaxation energies, in eV", "methods_and_checks": ["DFT, in supercells of 120 to 224 sites, with the screened hybrid HSE06, r²SCAN with 1/ε∞ of exact exchange (DD-r²SCAN), the middle-range hybrid HISS and plain r²SCAN. Each has its own band edges and its own curves, along the line between the two charges' minima. A small v is a vacancy. These missed their lab check: 20 in HSE06, mostly in GaN, were too large by 0.17 eV on average (53% of their mean), as an offset and not a factor, though changes within a host were good to 28%."], "members": [{"member": "O_i", "note": "Its own record has further notes. HSE06's, DD-r²SCAN's, HISS's and r²SCAN's rest on an extended curve.", "HSE06": 3.03, "DD-r²SCAN": 3.24}, {"member": "Si_In–O_i", "note": "It lies on site 2 of In's 2 kinds (6 O at a mean 2.19 Å in the crystal). Its own record has further notes. r²SCAN's rests on an extended curve.", "HSE06": 1.23, "r²SCAN": 0.87}, {"member": "Ti_In–O_i", "note": "It lies on site 2 of In's 2 kinds (6 O at a mean 2.19 Å in the crystal). Its own record has further notes. HSE06's, DD-r²SCAN's and r²SCAN's rest on an extended curve.", "HSE06": 1.32, "DD-r²SCAN": 1.42, "HISS": 1.51}, {"member": "Zr_In–O_i", "note": "It lies on site 2 of In's 2 kinds (6 O at a mean 2.19 Å in the crystal). Its own record has further notes. HSE06's, DD-r²SCAN's, HISS's and r²SCAN's rest on an extended curve.", "HSE06": 1.26, "DD-r²SCAN": 1.38, "HISS": 1.53}, {"member": "Mo_In–O_i", "note": "It lies on site 2 of In's 2 kinds (6 O at a mean 2.19 Å in the crystal). +2 is never the stable charge. Its own record has further notes. HSE06's and r²SCAN's rest on an extended curve.", "HSE06": 1.66, "DD-r²SCAN": 1.71, "HISS": 1.84, "r²SCAN": 1.34}, {"member": "Sn_In–O_i", "note": "It lies on site 2 of In's 2 kinds (6 O at a mean 2.19 Å in the crystal). Its own record has further notes. HSE06's, DD-r²SCAN's, HISS's and r²SCAN's rest on an extended curve.", "HSE06": 1.29, "DD-r²SCAN": 1.41, "HISS": 1.56}, {"member": "Hf_In–O_i", "note": "It lies on site 2 of In's 2 kinds (6 O at a mean 2.19 Å in the crystal). Its own record has further notes. HSE06's, DD-r²SCAN's, HISS's and r²SCAN's rest on an extended curve.", "HSE06": 1.26, "DD-r²SCAN": 1.38, "HISS": 1.53}, {"member": "W_In–O_i", "note": "It lies on site 2 of In's 2 kinds (6 O at a mean 2.19 Å in the crystal). +2 is never the stable charge. Its own record has further notes. r²SCAN's rests on an extended curve.", "HSE06": 1.53, "DD-r²SCAN": 1.67, "HISS": 1.8, "r²SCAN": 1.3}]}, {"quantity": "the classical barrier to capturing an electron, in eV, where the level is in the gap and the curves give one under 2.5", "methods_and_checks": ["DFT, in supercells of 120 to 224 sites, with the screened hybrid HSE06, r²SCAN with 1/ε∞ of exact exchange (DD-r²SCAN), the middle-range hybrid HISS and plain r²SCAN. Each has its own band edges and its own curves, along the line between the two charges' minima. A small v is a vacancy. These missed their lab check: half of 16 in HSE06 were 0.12 to 2.3 eV where the measured activation energy is under 0.09, so a high one doesn't show that the real capture is slow."], "members": [{"member": "O_i", "note": "Its own record has further notes."}, {"member": "Si_In–O_i", "note": "It lies on site 2 of In's 2 kinds (6 O at a mean 2.19 Å in the crystal). Its own record has further notes.", "HSE06": 0.04, "r²SCAN": 0.08}, {"member": "Ti_In–O_i", "note": "It lies on site 2 of In's 2 kinds (6 O at a mean 2.19 Å in the crystal). Its own record has further notes.", "HSE06": 0.07}, {"member": "Zr_In–O_i", "note": "It lies on site 2 of In's 2 kinds (6 O at a mean 2.19 Å in the crystal). Its own record has further notes."}, {"member": "Mo_In–O_i", "note": "It lies on site 2 of In's 2 kinds (6 O at a mean 2.19 Å in the crystal). +2 is never the stable charge. Its own record has further notes.", "HSE06": 0.0, "DD-r²SCAN": 0.02, "HISS": 0.02, "r²SCAN": 0.0}, {"member": "Sn_In–O_i", "note": "It lies on site 2 of In's 2 kinds (6 O at a mean 2.19 Å in the crystal). Its own record has further notes.", "HSE06": 0.07}, {"member": "Hf_In–O_i", "note": "It lies on site 2 of In's 2 kinds (6 O at a mean 2.19 Å in the crystal). Its own record has further notes."}, {"member": "W_In–O_i", "note": "It lies on site 2 of In's 2 kinds (6 O at a mean 2.19 Å in the crystal). +2 is never the stable charge. Its own record has further notes.", "HSE06": 0.0, "DD-r²SCAN": 0.01, "HISS": 0.01, "r²SCAN": 0.0}]}, {"quantity": "the classical barrier to capturing a hole, in eV, where the level is in the gap and the curves give one under 2.5", "methods_and_checks": ["DFT, in supercells of 120 to 224 sites, with the screened hybrid HSE06, r²SCAN with 1/ε∞ of exact exchange (DD-r²SCAN), the middle-range hybrid HISS and plain r²SCAN. Each has its own band edges and its own curves, along the line between the two charges' minima. A small v is a vacancy. These missed their lab check: half of 16 in HSE06 were 0.12 to 2.3 eV where the measured activation energy is under 0.09, so a high one doesn't show that the real capture is slow."], "members": [{"member": "O_i", "note": "Its own record has further notes."}, {"member": "Si_In–O_i", "note": "It lies on site 2 of In's 2 kinds (6 O at a mean 2.19 Å in the crystal). Its own record has further notes. r²SCAN's rests on an extended curve.", "HSE06": 0.04}, {"member": "Ti_In–O_i", "note": "It lies on site 2 of In's 2 kinds (6 O at a mean 2.19 Å in the crystal). Its own record has further notes. DD-r²SCAN's rests on an extended curve.", "DD-r²SCAN": 0.03, "HISS": 0.06}, {"member": "Zr_In–O_i", "note": "It lies on site 2 of In's 2 kinds (6 O at a mean 2.19 Å in the crystal). Its own record has further notes. DD-r²SCAN's rests on an extended curve.", "DD-r²SCAN": 0.07}, {"member": "Mo_In–O_i", "note": "It lies on site 2 of In's 2 kinds (6 O at a mean 2.19 Å in the crystal). +2 is never the stable charge. Its own record has further notes. DD-r²SCAN's, HISS's and r²SCAN's rest on an extended curve.", "DD-r²SCAN": 0.04}, {"member": "Sn_In–O_i", "note": "It lies on site 2 of In's 2 kinds (6 O at a mean 2.19 Å in the crystal). Its own record has further notes. DD-r²SCAN's and HISS's rest on an extended curve.", "DD-r²SCAN": 0.04, "HISS": 0.07}, {"member": "Hf_In–O_i", "note": "It lies on site 2 of In's 2 kinds (6 O at a mean 2.19 Å in the crystal). Its own record has further notes. DD-r²SCAN's rests on an extended curve.", "DD-r²SCAN": 0.07}, {"member": "W_In–O_i", "note": "It lies on site 2 of In's 2 kinds (6 O at a mean 2.19 Å in the crystal). +2 is never the stable charge. Its own record has further notes. HSE06's and r²SCAN's rest on an extended curve.", "HSE06": 0.06, "DD-r²SCAN": 0.0, "HISS": 0.03}]}]}